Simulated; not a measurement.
{"title": "HCl breaking the Ge–Ge chain bond of (*Ge)(*GeH)₂GeF, on Ge(110), with one H on each top Ge atom", "sort": "cleavage of a chain bond", "process": "chemical etching, by neutral molecules or atoms in a vacuum, with no ions, light or solvent", "equation": "(*Ge)(*GeH)₂GeF + HCl(g) → (*Ge)(*GeH)GeClF + *GeH₂", "notation": "A star marks an atom that is bound to the rest of the solid, a dot a dangling bond, and (g) one molecule or atom in the gas.", "surface": "Ge(110), with one H on each top Ge atom. On the reacting Ge atom, F took the place of H.", "molecules": ["HCl, hydrogen chloride"], "series": [{"series": "A molecule breaks one of a surface atom's bonds (the proton's relay: none; the surface: Ge(110), with one H on each top Ge atom; the site: 1; the bond: to *GeH (a chain bond); the atom's end groups: F; the atom's bonds to the solid: 3)", "what_changes": "the etchant", "here": "HCl"}, {"series": "A molecule breaks one of a surface atom's bonds (the etchant: HCl; the proton's relay: none; the surface: Ge(110), with one H on each top Ge atom; the site: 1; the atom's end groups: F; the atom's bonds to the solid: 3; the kind of bond: one to the solid)", "what_changes": "the bond", "here": "to *GeH (a chain bond)"}, {"series": "A molecule breaks one of a surface atom's bonds (the etchant: HCl; the proton's relay: none; the surface: Ge(110), with one H on each top Ge atom; the site: 1; the bond: to *GeH (a chain bond); the atom's bonds to the solid: 3)", "what_changes": "the atom's end groups", "here": "F"}, {"series": "A molecule breaks one of a surface atom's bonds (the etchant: HCl; the proton's relay: none; the atom's end groups: F; the atom's bonds to the solid: 3; the kind of bond: one to the solid)", "what_changes": "the surface and its site, and where an atom has unlike bonds the one that breaks", "here": "Ge(110), with one H on each top Ge atom; site 1; (*Ge)(*GeH)₂GeF; bond to *GeH (a chain bond)"}, {"series": "A molecule breaks one of a surface atom's bonds (the etchant: HCl; the proton's relay: none; the surface: Ge(110), with one H on each top Ge atom; the site: 1; the atom's end groups at first: F; the kind of bond: one to the solid; the earlier steps' gas: HF)", "what_changes": "the number of earlier steps on that atom, and where an atom has unlike bonds the one that breaks", "here": "0, (*Ge)(*GeH)₂GeF, bond to *GeH (a chain bond)"}], "method": {"slab": "The slab was cut from the bulk crystal, with 5 atomic layers and an H-capped back. The lowest layer and its H are held. For this record DFT relaxed all but the 24 held atoms of the slab's 84 (Ge₆₀H₂₃F), in a periodic cell of 12.00 by 11.31 Å at 90° (1.36 nm²) that is 27.5 Å high. The cell's sides and the held atoms' places were set beforehand, with our DFT code, another plane-wave PAW code.", "dft": "Plane-wave PAW DFT in VASP 6.6.1, with a cutoff of 500 eV, a 2×2 mesh of k-points shifted from Γ by 0.5 and 0.5 of a step, Gaussian smearing of 0.01 eV and a dipole correction. Each gas is one molecule in a box, at the same cutoff. The PAW datasets are VASP's Cl_h, F_GW_new, Ge_GW, Ge_d and H_GW, whose projectors are applied in real space on slabs. Of an element's two, the one with the d shell as valence is for its atoms in the bonds that the search named, those that leave, those bound to N, O or F before the step, and a gas's. Structures were converged on r²SCAN+rVV10's own forces, to 0.045 eV/Å unless a doubt says otherwise, by our optimiser, in which a learned potential only chooses the next point. Each energy is then a single point from a fresh start, with its total moment held at a whole number. Where a closed shell on a slab had orbitals that polarise easily, or a narrow gap, a start with opposed moments was tried too, and a triplet if that won, if the gap was narrow or, in r²SCAN+rVV10, if one atom had filled and empty levels close together. A molecule with a small gap was tried at other total moments. Other methods began from r²SCAN+rVV10's moments, and on a slab kept an open shell's total. The lowest state is given, and that search can miss a lower one. The values in HSE06-D3(BJ), rev-vdW-DF2 and RPBE are such single points on r²SCAN+rVV10's structures, and not those methods' own minima or saddles. RPBE has no dispersion term, so can put a state that dispersion binds, as it does a large adsorbed molecule, far too high. Short launches in RPBE start each run, seed its spins, and print the charges of r²SCAN+rVV10's orbitals, which they then hold still. Their energies and forces, of which VASP can warn, aren't used. HSE06's exact exchange is on VASP's coarser grid (PRECFOCK = Fast), which by an estimate puts about 1% of such cases off by 0.02 to 0.05 eV, or over 10% of a small value.", "search": "Paths were searched with the potential PET-MAD (PET-MAD-S 1.6, learned from r²SCAN without spin), with D3(BJ) added. From 2 choices of reacting atoms it relaxed 101 poses with the bonds half made, tried to climb from 7 of them to saddles, and drove the bonds from 10 other starts, and found 9 paths, repeats included. 3 of the lowest paths were then tried in DFT. The record gives one that runs downhill from the gas if there is one, and otherwise the lowest, preferring those without side reactions. Each saddle has a negative curvature in DFT, and was followed down on both sides. A lower path, or another reaction altogether, may exist. Any barrier between the gas and the path's start wasn't searched for in DFT. Beside those counts, a second search from 25 new starts, with another learned potential, offered DFT two further paths. The path that is given came from it. The lowest product was also sought by a second search, from new starts.", "clusters": "A value “on a cluster” is the slab's in HSE06-D3(BJ), plus the named method's less HSE06-D3(BJ)'s on H14ClFGe6, which is cut from each structure around the reacting atoms, with H on its 10 cut bonds. A gas is its own cluster. Those runs are PySCF's, all-electron and scalar-relativistic (X2C), with density fitting and no counterpoise correction. The functionals are in x2c-TZVPPall with added diffuse functions, and the VV10 and rVV10 terms are evaluated on densities that were converged without them. Whatever the cluster leaves out, such as most of a molecule's binding by dispersion, stays the hybrid's. As a test of the cut, the change from r²SCAN+rVV10 to HSE06-D3(BJ) in the barrier differs by 0.04 eV between cluster and slab, or 2% of that value. In six steps of deposition, ωB97M-V's values on a cluster lay a mean 0.07 eV (6%) from its values on the whole slab in our DFT code, mostly binding more, and 0.19 eV (25%) for one adsorption.", "zero_point_terms": "They are harmonic, from the vibrations of 12 atoms at and around the reacting bonds, with all the others held. DFT's are from central differences of 0.03 Å, which soften the turning of an X–H, so that a free H₂'s or HF's reads up to about 200i cm⁻¹. "}, "known_errors": ["Where 17 saddles from the same search were set against experiments, mostly for small molecules on silicon and metals, r²SCAN+rVV10's energy from the gas was off by 0.38 eV on average (70% of their mean size), and too low in 16. Against seven measured activation energies of eliminations from silanes, halodisilanes and germanes in the gas, r²SCAN+rVV10 with zero-point terms was off by 0.18 eV on average (8%), and missed our mark on the changes between like reactions (0.28 eV off, or about 100% of their mean size). On those molecules ωB97M-V (7%) and CCSD(T) (5%) met our marks. The highest step of one atom's removal didn't predict the measured activation energies of eight whole etches of Si and SiO₂, and missed our mark. Three of those, all by halogens or their atoms, had a stage for which no path to a stable product was found, and the other five were off by 0.8 eV on average (about 80%). These checks, and any counts of repeated searches, are from calculations in our DFT code, another code. The quickest 26 of 28 steps that were searched afresh in both codes had the same sort of outcome, though in one a search found only a part of the path. Their r²SCAN+rVV10 barriers and other energies differed by a mean 0.018 eV (under 2%), and by at most 0.05 eV but for two reaction energies (0.13 and 0.28 eV), whose searches probably found different products. The other 2 weren't compared.", "In a random 44 steps with a whole barrier, a harder search from another seed moved that by a mean 0.04 eV (3%), and lowered no highest saddle by over 0.05 eV, but in two it found only a barrier 0.3 or 0.5 eV (5 or 48%) higher. Of eight with a partial or stray path, it lowered one by 1.05 eV (75% of those barriers' mean). Of 11 with no barrier, it gave a saddle in one. ", "Energies are electronic ones, extrapolated to no smearing, with no zero-point, thermal or entropy terms and no spin–orbit coupling. They hold for this slab and coverage, and the slab's size wasn't varied for this case."], "reacting_bonds": {"mechanism_searched": "The reacting Ge atom gains Cl, and the Ge atom from which it parts gains H.", "site_and_mechanism": "directly", "bonds_to_form": ["Ge49–Cl85", "Ge55–H86"], "bonds_to_break": ["Cl85–H86", "Ge49–Ge55"]}, "outcome": "One saddle was found on the path.", "values": [{"quantity": "barrier", "definition": "The energy of the saddle less that of the path's start.", "eV": {"r²SCAN+rVV10": 1.91, "HSE06-D3(BJ)": 2.09, "rev-vdW-DF2": 1.79, "RPBE": 2.12, "ωB97M-V on a cluster": 2.32}, "agreement": "The slab's 3 methods with dispersion span 0.30 eV, or 16% of r²SCAN+rVV10's value.", "zero_point_term_to_add_eV": {"r²SCAN+rVV10": -0.12}}, {"quantity": "saddle's energy from the gas", "definition": "The energy of the saddle less that of the reactants apart. It's negative where the saddle lies below the gas's level.", "eV": {"r²SCAN+rVV10": 1.57, "HSE06-D3(BJ)": 1.75, "rev-vdW-DF2": 1.47, "RPBE": 2.03, "ωB97M-V on a cluster": 2.01}, "agreement": "The slab's 3 methods with dispersion agree on the sign, and span 0.28 eV, or 18% of r²SCAN+rVV10's value. RPBE, without dispersion, has the same sign as r²SCAN+rVV10.", "zero_point_term_to_add_eV": {"r²SCAN+rVV10": -0.08}}, {"quantity": "reverse barrier", "definition": "The energy of the saddle less that of the path's end.", "eV": {"r²SCAN+rVV10": 1.3, "HSE06-D3(BJ)": 1.4, "rev-vdW-DF2": 1.11, "RPBE": 1.01, "ωB97M-V on a cluster": 1.68}, "agreement": "The slab's 3 methods with dispersion span 0.29 eV, or 22% of r²SCAN+rVV10's value.", "zero_point_term_to_add_eV": {"r²SCAN+rVV10": -0.12}}, {"quantity": "adsorption energy", "definition": "The energy of the path's start less that of the reactants apart. It's negative where the gas binds, before it reacts. Only places near the reacting sites were searched.", "eV": {"r²SCAN+rVV10": -0.34, "HSE06-D3(BJ)": -0.34, "rev-vdW-DF2": -0.32, "RPBE": -0.09, "ωB97M-V on a cluster": -0.31}, "agreement": "The slab's 3 methods with dispersion agree on the sign, and span 0.02 eV, or 6% of r²SCAN+rVV10's value. RPBE, without dispersion, has the same sign as r²SCAN+rVV10.", "zero_point_term_to_add_eV": {"r²SCAN+rVV10": 0.04}}, {"quantity": "reaction energy", "definition": "The energy of the path's end less that of the reactants apart. It's negative where the step releases energy. The product is the minimum in which this path ends, and may not be the lowest.", "eV": {"r²SCAN+rVV10": 0.28, "HSE06-D3(BJ)": 0.35, "rev-vdW-DF2": 0.36, "RPBE": 1.02, "ωB97M-V on a cluster": 0.33}, "agreement": "The slab's 3 methods with dispersion agree on the sign, and span 0.08 eV, or 29% of r²SCAN+rVV10's value. RPBE, without dispersion, has the same sign as r²SCAN+rVV10.", "zero_point_term_to_add_eV": {"r²SCAN+rVV10": 0.05}}], "rate_constants": {"about": "log₁₀ of rates in s⁻¹ over one saddle at one site, by harmonic transition-state theory. Each takes its method's energies, and r²SCAN+rVV10's quantum vibrations of the atoms that the zero-point terms cover, with those under 50 cm⁻¹ raised to that. The spread is that of the methods with dispersion. It isn't the whole error, since tunnelling, other paths, anharmonic motion and the other atoms' entropy are left out. None is given where a barrier is too low for the theory, or from a molecule that the method binds by under 3kT. They haven't been checked against measurements, and aren't rates of growth or etching.", "tables": [{"of": "From the gas over the saddle. It's for a free site and an ideal gas at 1 Torr, and holds while adsorbed molecules mostly desorb again. None is given where they would mostly fill the site.", "rates": [{"celsius": 25, "log10_per_second": {"r²SCAN+rVV10": -22.3, "HSE06-D3(BJ)": -25.3, "rev-vdW-DF2": -20.6, "RPBE": -30.0, "ωB97M-V on a cluster": -29.6}, "spread_in_decades": 9.0}, {"celsius": 250, "log10_per_second": {"r²SCAN+rVV10": -11.3, "HSE06-D3(BJ)": -13.0, "rev-vdW-DF2": -10.3, "RPBE": -15.7, "ωB97M-V on a cluster": -15.5}, "spread_in_decades": 5.2}, {"celsius": 600, "log10_per_second": {"r²SCAN+rVV10": -5.3, "HSE06-D3(BJ)": -6.4, "rev-vdW-DF2": -4.7, "RPBE": -8.0, "ωB97M-V on a cluster": -7.8}, "spread_in_decades": 3.1}]}, {"of": "From the path's start over the saddle. The molecule can desorb instead, so this doesn't rank gases by how readily they react.", "rates": [{"celsius": 25, "log10_per_second": {"r²SCAN+rVV10": -18.0, "HSE06-D3(BJ)": -21.1, "rev-vdW-DF2": -16.1, "RPBE": null, "ωB97M-V on a cluster": -25.0}, "spread_in_decades": 8.9}, {"celsius": 250, "log10_per_second": {"r²SCAN+rVV10": -4.9, "HSE06-D3(BJ)": -6.7, "rev-vdW-DF2": -3.8, "RPBE": null, "ωB97M-V on a cluster": -8.9}, "spread_in_decades": 5.1}, {"celsius": 600, "log10_per_second": {"r²SCAN+rVV10": 2.1, "HSE06-D3(BJ)": 1.0, "rev-vdW-DF2": 2.7, "RPBE": null, "ωB97M-V on a cluster": -0.3}, "spread_in_decades": 3.0}]}, {"of": "Backwards from the path's end over the saddle.", "rates": [{"celsius": 25, "log10_per_second": {"r²SCAN+rVV10": -7.2, "HSE06-D3(BJ)": -9.0, "rev-vdW-DF2": -4.0, "RPBE": -2.4, "ωB97M-V on a cluster": -13.6}, "spread_in_decades": 9.6}, {"celsius": 250, "log10_per_second": {"r²SCAN+rVV10": 1.6, "HSE06-D3(BJ)": 0.5, "rev-vdW-DF2": 3.4, "RPBE": 4.3, "ωB97M-V on a cluster": -2.1}, "spread_in_decades": 5.5}, {"celsius": 600, "log10_per_second": {"r²SCAN+rVV10": 6.3, "HSE06-D3(BJ)": 5.7, "rev-vdW-DF2": 7.4, "RPBE": 7.9, "ωB97M-V on a cluster": 4.1}, "spread_in_decades": 3.3}]}]}, "notes": ["A separate search over sites and conformers found no product of this equation alone that lies more than 0.05 eV below this path's."], "states": {"about": "All of these are r²SCAN+rVV10's, unless a key names another method. An atom's number is its place in the cell, and a bonded neighbour is any atom within about 1.3 times the sum of the covalent radii, which at a saddle can be a mere contact. Energies count from the surface before the step, with any arriving gas far away. An imaginary wavenumber is from DFT's curvature along a direction that the optimiser's model gave, so its size is roughly a lower limit. Stiff vibrations are the harmonic ones above 1300 cm⁻¹, of the atoms around the reacting bonds alone. A slab's gap and edges are those of the whole thin slab at its k-points, surface states and underside included, so they aren't the material's own. Those points omit Γ, so they can overstate even the slab's gap, and serve only to compare states. Where a molecule has no bound empty level, its LUMO is a state of its box. The dipole is the whole cell's, and is positive where its positive end is on top. Bader's charges are left out where their basins were doubtful, and on a slab with covalent bonds between like atoms, where their signs can mislead. Hirshfeld's are on another scale, and are usually several times smaller. ", "in_order": [{"state": "the surface before the step", "is": "a minimum", "lengths_Å": {"Ge49–Ge55": 2.44}, "stiff_vibrations_per_cm": [2047, 2050, 2074], "bonded_neighbours_Å": {"Ge49": "F84 1.78, Ge57 2.44, Ge55 2.44, Ge45 2.44", "Ge55": "H78 1.54, Ge53 2.43, Ge49 2.44, Ge38 2.44"}, "hirshfeld_charges_e": {"Ge49": 0.18, "Ge55": 0.06}, "gap_eV": {"r²SCAN+rVV10": 2.13, "HSE06-D3(BJ)": 2.48}, "band_edges_from_the_vacuum_eV": {"r²SCAN+rVV10": {"highest_filled": -5.18, "lowest_empty": -3.05}, "HSE06-D3(BJ)": {"highest_filled": -5.36, "lowest_empty": -2.88}}, "dipole_e_Å": -0.17}, {"state": "the arriving gas", "is": "a molecule of HCl", "lengths_Å": {"Cl85–H86": 1.28}, "stiff_vibrations_per_cm": [2979], "bonded_neighbours_Å": {"Cl85": "H86 1.28", "H86": "Cl85 1.28"}, "hirshfeld_charges_e": {"Cl85": -0.11, "H86": 0.11}, "homo_lumo_gap_eV": {"r²SCAN+rVV10": 7.79, "HSE06-D3(BJ)": 8.3}}, {"state": "the path's start", "is": "a minimum", "energy_eV": -0.34, "lengths_Å": {"Ge49–Cl85": 4.19, "Ge55–H86": 3.6, "Cl85–H86": 1.3, "Ge49–Ge55": 2.44}, "stiff_vibrations_per_cm": [2052, 2064, 2098, 2661], "bonded_neighbours_Å": {"Ge49": "F84 1.81, Ge57 2.43, Ge45 2.44, Ge55 2.44", "Ge55": "H78 1.54, Ge53 2.43, Ge49 2.44, Ge38 2.45", "Cl85": "H86 1.30", "H86": "Cl85 1.30"}, "hirshfeld_charges_e": {"Ge49": 0.18, "Ge55": 0.05, "Cl85": -0.13, "H86": 0.07}, "gap_eV": {"r²SCAN+rVV10": 2.11, "HSE06-D3(BJ)": 2.46}, "dipole_e_Å": -0.41}, {"state": "the saddle", "is": "a saddle", "energy_eV": 1.57, "lengths_Å": {"Ge49–Cl85": 2.58, "Ge55–H86": 1.8, "Cl85–H86": 1.57, "Ge49–Ge55": 2.91}, "angles_deg": {"H86–Cl85–Ge49": 52, "Ge55–Ge49–Cl85": 75, "Cl85–H86–Ge55": 171, "Ge49–Ge55–H86": 44}, "imaginary_wavenumber_per_cm": 682, "stiff_vibrations_per_cm": [2001, 2069, 2075], "bonded_neighbours_Å": {"Ge49": "F84 1.81, Ge57 2.43, Ge45 2.48, Ge55 2.91, Cl85 2.58", "Ge55": "H78 1.55, H86 1.80, Ge53 2.43, Ge38 2.44, Ge49 2.91", "Cl85": "H86 1.57, Ge49 2.58", "H86": "Cl85 1.57, Ge55 1.80"}, "hirshfeld_charges_e": {"Ge49": 0.24, "Ge55": 0.04, "Cl85": -0.1, "H86": -0.01}, "gap_eV": {"r²SCAN+rVV10": 1.52, "HSE06-D3(BJ)": 1.89}, "dipole_e_Å": -0.29}, {"state": "the path's end", "is": "a minimum", "energy_eV": 0.28, "lengths_Å": {"Ge49–Cl85": 2.19, "Ge55–H86": 1.54, "Cl85–H86": 2.75, "Ge49–Ge55": 3.46}, "stiff_vibrations_per_cm": [2021, 2062, 2090, 2097], "bonded_neighbours_Å": {"Ge49": "F84 1.79, Cl85 2.19, Ge57 2.45, Ge45 2.48", "Ge55": "H78 1.53, H86 1.54, Ge38 2.40, Ge53 2.41", "Cl85": "Ge49 2.19", "H86": "Ge55 1.54"}, "hirshfeld_charges_e": {"Ge49": 0.25, "Ge55": 0.11, "Cl85": -0.13, "H86": -0.09}, "gap_eV": {"r²SCAN+rVV10": 1.94, "HSE06-D3(BJ)": 2.32}, "dipole_e_Å": -0.25}]}, "structures": {"about": "Positions in Å of the reacting groups and the atoms that hold them, with the vacuum along +z. The minima and saddles are r²SCAN+rVV10's. The slab is periodic in its plane, so two bonded atoms may be printed a cell apart.", "the path's start": "Ge38 4.00 4.23 13.24; Ge45 6.00 -0.03 13.20; Ge49 6.00 1.48 15.11; Ge53 1.98 1.41 15.22; Ge55 3.96 2.81 15.24; Ge57 8.03 2.83 15.22; H78 4.01 3.72 16.48; F84 6.06 0.36 16.52; Cl85 4.08 0.86 18.77; H86 4.96 0.56 17.87", "the saddle": "Ge38 4.03 4.23 13.20; Ge45 5.96 -0.05 13.23; Ge49 6.35 1.30 15.28; Ge53 1.99 1.46 15.20; Ge55 3.94 2.91 15.25; Ge57 8.12 2.97 15.25; H78 3.64 3.98 16.34; F84 7.45 0.02 15.94; Cl85 5.25 0.86 17.57; H86 4.75 1.83 16.43", "the path's end": "Ge38 3.92 4.34 13.11; Ge45 6.01 -0.07 13.29; Ge49 6.55 1.04 15.44; Ge53 2.05 1.44 15.19; Ge55 3.79 3.11 15.17; Ge57 8.14 2.89 15.29; H78 3.65 4.03 16.39; F84 7.80 -0.12 15.99; Cl85 5.28 0.69 17.19; H86 5.25 2.61 15.23"}, "run_times": ["search for the step's paths with the learned potential PET-MAD and D3(BJ) (86 atoms): 1,626 s on 16 vCPUs (AMD EPYC).", "starts for a second search with the learned potential PET-MAD and D3(BJ) (86 atoms): 278 s on 8 vCPUs (AMD EPYC).", "searches for saddles and their ends with a learned potential, and not DFT (86 atoms): 81 s on one shared H100.", "single points on a second search's paths with the learned potential PET-MAD and D3(BJ) (86 atoms): 47 s on 4 vCPUs (AMD EPYC).", "search for the lowest product with the learned potential PET-MAD and D3(BJ) (86 atoms): 181 s on 16 vCPUs (AMD EPYC).", "first guesses at the step's saddles with the learned potential PET-MAD and D3(BJ) (86 atoms): 223 s on 16 vCPUs (Intel Xeon).", "relaxations with a learned potential, and not DFT (86 atoms): 28 s on one shared H100.", "checks of the proposed structures with the learned potential PET-MAD and D3(BJ) (86 atoms): 35 s on 8 vCPUs (Intel Xeon).", "single points of a molecule or a capped cluster in HSE06-D3(BJ), ωB97M-V, r²SCAN+rVV10, in a triple-zeta basis, in PySCF, 4 runs (20 to 22 atoms): 207 to 527 s each on 16 vCPUs (AMD EPYC).", "single points of a molecule or a capped cluster in HSE06-D3(BJ), ωB97M-V, r²SCAN+rVV10, in a triple-zeta basis, in PySCF (2 atoms): 6 s on 8 vCPUs (AMD EPYC)."]}